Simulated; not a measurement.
{"formula": "Tl3AsSe3", "space_group": "R3m", "property": "the elastic constants, and the bulk, shear and Young's moduli", "method": {"name": "small strains, starting from the crystal as relaxed in AM05", "program": "VASP 6.6.1", "run_in": "AM05", "as_run": ["VASP strained the relaxed crystal, in AM05."], "by_quantity": ["elastic constant C₁₁, elastic constant C₁₂, elastic constant C₁₃, elastic constant C₃₃, elastic constant C₄₄, elastic constant C₆₆: AM05; from a calculation that gave no moduli"], "in_general": "The cell is strained slightly along each independent direction, its atoms are relaxed, and the elastic constants are read from the stresses, in the ground state's own method and magnetic order. The moduli are Hill's means for a dense polycrystal at 0 K. They say how a perfect crystal gives at first, and nothing of when it yields or breaks. Our DFT code, VASP or ABINIT gives the forces and stresses, and our own scripts fit the constants to them. Outside our DFT code they also relax the atoms, and they correct VASP's stress for its cutoff."}, "notes": ["VASP strained the relaxed crystal, in AM05."], "caution": "Some of these results are doubtful; see the notes after them.", "values": {"bulk_modulus_in_GPa": null, "shear_modulus_in_GPa": null, "Young's_modulus_in_GPa": null}, "structure": {"cell": {"a": 9.945, "c": 7.117}, "sites": [["Tl", "9b", 0.1313, 0.8687, 0], ["As", "3a", 0, 0, 0.5885], ["Se", "9b", 0.1257, 0.8743, 0.4407]], "relaxed_in": "AM05", "starting_structure": "a calculated one from the Materials Project"}, "notes_on_the_results": {"notes": ["Elastic constants in GPa (atoms relaxed under strains of about 1%, x along a and y in the plane of a and b): C₁₁ = 17.7, C₁₂ = 16.5, C₁₃ = 13.8, C₃₃ = 19.8, C₄₄ = 4.0, C₁₄ = 5.0.", "The crystal is mechanically unstable, and has no moduli: a strain in the proportions ε₅ = −0.7, ε₆ = 1 lowers its energy.", "The constants are rough, as the different strains' results disagree by up to 1 GPa."], "on_the_method": {"caveats": ["The crystal is mechanically unstable, and has no moduli: a strain in the proportions ε₅ = −0.7, ε₆ = 1 lowers its energy.", "The constants are rough, as the different strains' results disagree by up to 1 GPa."]}}, "run_times": {"this_calculation": ["The learned potential PET-OMat, finite-difference Hessian to precondition DFT's relaxation, 5 runs (7 atoms): 7 to 10 s each on 4 vCPUs (AMD EPYC), summing to 42 s.", "VASP, AM05 relaxation in a fixed cell for the elastic constants, 5 runs (7 atoms, 7×7×7 k-mesh): from 83 s (2 steps) to 8.7 min (6 steps) on 16 vCPUs, summing to 31 min.", "VASP, AM05 single point for the elastic constants (7 atoms, 7×7×7 k-mesh): 42 s on 16 vCPUs (Intel Xeon).", "Together these used 8.4 vCPU-hours."]}}